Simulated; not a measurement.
{"formula": "LaPtAuSn2", "space_group": "P2_1/m", "property": "optical response and colour of a metal", "method": {"name": "r²SCAN", "program": "dft", "known_error": "In our tests on 21 metals, its reflectance near 633 nm missed the measured one by 4 percentage points in the median, but by 19 to 28 in copper, TiN and AuAl₂, and in an earlier test by 38 in VN."}, "notes": ["The spectrum is that of independent particles, without local fields or spin–orbit coupling. The free electrons' damping isn't calculated, but taken as 0.1 eV. The transitions between bands are smeared by 0.1 eV, and their lifetimes, which would smooth peaks and dips, are left out.", "A reflectance is a flat surface's at normal incidence, and the colour is that of its mirror reflection in daylight. They and ε are means over polarisations. The film is free-standing and has that mean ε, and the sunlight is AM1.5G. The sphere is far smaller than the wavelength, and a value for a range is a mean over photon energy.", "r²SCAN puts the filled d bands of Au too high, so any transitions from them begin too low, in a true metal by some tenths of an eV. r²SCAN misplaces the f levels of La, so the transitions from or to them are unreliable.", "The lowest plasmon is taken as the first energy at which ε₁ rises through zero with an ε₂ under 2, or under 5 if that zero is sharp. The strongest peak of energy loss can lie far higher. Over 8 eV ε₁ often grazes zero, so the plasmon can be many eV wide, and another zero could have counted. Its energy hasn't been tested against measurement."], "values": {"unscreened_plasma_energy_of_free_electrons_eV": 4.87, "least_unscreened_plasma_energy_over_polarisations_eV": 4.06, "polarisation_of_plasmon_and_onset": "in the direction in which the crystal conducts best", "lowest_plasmon_eV": 12.04, "interband_onset_eV": null, "reflectance_percent": {"450 nm": 46, "550 nm": 50, "633 nm": 49, "650 nm": 50}, "permittivity_at_633_nm": {"ε1": 1.3, "ε2": 17}, "interband_ε2": {"0.5 eV": 39, "0.75 eV": 28, "1 eV": 18, "1.25 eV": 15, "1.5 eV": 16, "2 eV": 17, "3 eV": 12, "5 eV": 7.0}, "colour_CIELAB": {"L*": 76, "a*": -1, "b*": 3, "C*": 3}, "sunlight_absorbed_by_an_opaque_piece_percent": 44, "daylight_through_a_10_nm_film_percent": 28, "width_of_hyperbolic_range_eV": 0.0, "absorption_of_a_small_sphere_in_water_um2_per_um3": {"400 to 700 nm": 17, "700 to 1350 nm": 7.7}, "mean_interband_ε2_from_800_to_2500_nm": 21}, "structure": {"cell": {"a": 4.667, "b": 4.652, "c": 10.795, "beta": 90.69}, "sites": [["La", "2e", 0.2389, 0.25, 0.2479], ["Pt", "2e", 0.2509, 0.25, 0.6212], ["Au", "2e", 0.78, 0.25, 0.0006], ["Sn", "2e", 0.278, 0.25, 0.8626], ["Sn", "2e", 0.7482, 0.25, 0.5003]], "relaxed_in": "r²SCAN", "starting_structure": "a calculated one from the Open Quantum Materials Database"}, "ground_state": {"method": "r²SCAN", "program": "dft", "energy_above_hull_meV_per_atom": 0, "magnetic_order": "none"}, "notes_on_the_results": {"notes": ["The free electrons' plasma energy is 4.87 eV (5.3 along b, 5.2 along a and 4.1 along c). The plasmon is given for light polarised in the direction in which the crystal conducts best. That polarisation's ε₁ first rises through zero at 1.43 eV, but with an ε₂ of 17 that is too damped to count as a plasmon. The lowest zero that is sharp, or has little loss, is the plasmon at 12.04 eV.", "For light polarised in the direction in which the crystal conducts best, the ε₂ of the transitions between bands is already over 1 at 0.3 eV, the lowest energy that is looked at, so no onset is given. A clear window, in which it stays under 1 just above the plasmon, is looked for only where the plasmon lies under 5 eV.", "At 633 nm, depending on the polarisation, the reflectance runs from 47 to 51%, a contrast of 4 points.", "The absorption of a small sphere of it in water has no strong, clear peak between 0.5 and 5 eV, but rises to 66 μm² per μm³ by 5 eV. The sphere's plasmon needs ε₁ near −3.5 and a small ε₂.", "From 2.12 eV to 3.61 eV, ε₁ is negative for one polarisation and positive for another, and that is the widest of several such stretches. But to count as hyperbolic it has to be larger in size than ε₂ in both, and no such range is 0.05 eV wide. Within that stretch it comes nearest at 2.50 eV, where ε is −1.9 + 14i along b and 1.8 + 14i along c."]}, "run_times": {"this_property": ["r²SCAN single point with independent-particle optics (10 atoms, 252 k-points, 100 empty bands, k·p interpolation between the k-points): 99 min on 4 vCPUs (AMD EPYC 9R45)."]}}